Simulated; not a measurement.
{"formula": "Ni8ZnSn2", "space_group": "Immm", "property": "electric field gradients and quadrupole couplings", "method": {"name": "r²SCAN", "program": "our DFT code", "known_error": "In our tests on 74 crystals, none a known magnet or with a U, 83 quadrupole couplings lay typically 10% from the measured ones, but small ones can be far off, and in four salts with nearly degenerate d orbitals Fe's Mössbauer splittings were mostly 1.6 to 3 times too large."}, "notes": ["The gradients are for atoms at rest. Vzz is the tensor's principal value of largest size. A coupling is the size of eQVzz/h, for the isotope's tabulated quadrupole moment Q (Stone, IAEA, INDC(NDS)-0833, 2021). A site's number counts its element's sites in the structure's order.", "Spin–orbit coupling is left out, which can move the gradients at and beside Sn. In our tests it moved some heavy elements' by next to nothing, and Bi's in Bi₂Se₃ by over half.", "The gradients are those of the magnetic state, whose order, uneven filling of the orbitals or slight distortion can give a site a gradient or an asymmetry that the structure's symmetry forbids. Where it makes a site's atoms differ, the largest is given. An NQR line leaves out the hyperfine field of that order, which would split it."], "caution": "Some of these results are doubtful; see the notes after them.", "structure": {"cell": {"a": 3.609, "b": 7.26, "c": 10.712}, "sites": [["Ni", "4g", 0, 0.2262, 0], ["Ni", "4i", 0, 0, 0.1704], ["Ni", "8l", 0, 0.2596, 0.334], ["Zn", "2b", 0, 0.5, 0.5], ["Sn", "4j", 0.5, 0, 0.3511]], "relaxed_in": "r²SCAN", "starting_structure": "a calculated one from the Alexandria database"}, "values": {"sites": {"Ni1": {"Vzz_1e21_V_per_m2": 1.95, "asymmetry": 0.96, "isotope": "61Ni", "quadrupole_coupling_size_MHz": 7.63, "highest_NQR_line_MHz": 4.37}, "Ni2": {"Vzz_1e21_V_per_m2": 1.25, "asymmetry": 0.41, "isotope": "61Ni", "quadrupole_coupling_size_MHz": 4.9, "highest_NQR_line_MHz": 2.52}, "Ni3": {"Vzz_1e21_V_per_m2": 2.03, "asymmetry": 0.58, "isotope": "61Ni", "quadrupole_coupling_size_MHz": 7.94, "highest_NQR_line_MHz": 4.19}, "Zn": {"Vzz_1e21_V_per_m2": -1.23, "asymmetry": 0.39, "Vzz_axis": "along b", "isotope": "67Zn", "quadrupole_coupling_size_MHz": 3.63, "highest_NQR_line_MHz": 1.06}, "Sn": {"Vzz_1e21_V_per_m2": -10.6, "asymmetry": 0.01}}}, "ground_state": {"method": "r²SCAN", "program": "our DFT code", "energy_above_hull_meV_per_atom": 70, "magnetic_order": "ferromagnetic"}, "notes_on_the_results": {"notes": ["The gradient at Ni1, Ni2 and Ni3 is less sure than the known error says. In our repeats of gradients over 0.3 × 10²¹ V/m² that passed our other checks, our DFT code's and VASP's sizes differed by over a quarter at 17 of 48 sites of Ni and 12 of 44 of Ir, against 4% of all others.", "At Ni1, Ni2, Ni3 and Sn, a coarser mesh of k-points may change the gradient by up to a quarter, or by 0.04 × 10²¹ V/m² where it is small.", "Where the asymmetry is near 1, Vzz's sign and axis say little.", "The remaining notes are on the crystal's structure and ground state.", "DFT often gives a metal weak moments that the real one lacks, so this one's may not be real."]}, "run_times": {"this_property": ["Our DFT code, r²SCAN single point with electric field gradients, 2 runs (11 atoms, spin-polarised): 41 s (675 k-points) and 65 s (1,296 k-points) on 16 vCPUs (AMD EPYC)."]}}